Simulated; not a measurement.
{"series": "Permittivity and gap: rutile TiO₂ with 2 Sc for Ti and 2 M for Ti in 8 formula units, in the lowest arrangement found, stress-free", "what_changes": "M", "about": "These values are gathered from the members' own records, and the series may have further members that aren't given here. A pair of members is compared in the methods that have both. The methods disagree on it if two put it in opposite orders, each by more than any stated margin, and it's otherwise too close to tell if one is within that margin. Signs are counted likewise. A percentage is null where the mean size is within the margin. Agreement between methods doesn't show that they're right.", "quantities": [{"quantity": "1000 over the mean static permittivity", "methods_and_checks": ["DFT in VASP at 0 K, in small ordered cells, from structures that the learned potential PET-MAD proposed. Each functional has its own relaxations. A ferroelectric cell's permittivity is that of one frozen domain. So a dopant or strain that makes it more polar can lower it here, and yet raise it at room temperature, by bringing the Curie point nearer. No such permittivity has a check against measurements. Of the checks against measurements that bear on such cells, r²SCAN+rVV10 passed 1 and missed 3, as the members' records say. It missed the check of changes with doping and alloying. A doped cell is one arrangement in one shape of cell, either of which can decide the sign of a change. Undoped rutile TiO₂ is much too soft here. Its permittivity in r²SCAN+rVV10 is about 270 along a and 440 along c, against a measured 90 and 167 at room temperature, and 115 and 251 at 4 K (Samara and Peercy). So it probably turns polar too readily with strain or dopants. In PBEsol even the stress-free crystal distorts, by its vibration at (½, ½, ¼), which the real one doesn't."], "agreement": {"margin": 0.4, "all methods": {"on_each_pair's_order": {"agree": 1, "disagree": 0}}}}, {"quantity": "the permittivity between fields of ±1 MV/cm along the most polarisable axis", "methods_and_checks": ["DFT in VASP at 0 K, in small ordered cells, from structures that the learned potential PET-MAD proposed. Each functional has its own relaxations. Of the checks against measurements that bear on such cells, r²SCAN+rVV10 passed none and missed 1, as the members' records say. A doped cell is one arrangement in one shape of cell, either of which can decide the sign of a change."], "agreement": {"margin": 6.8, "all methods": {"on_each_pair's_order": {"agree": 1, "disagree": 0}}}}, {"quantity": "the gap, in eV", "methods_and_checks": ["DFT in VASP at 0 K, in small ordered cells, from structures that the learned potential PET-MAD proposed. Each functional has its own relaxations, but for the hybrids and any G₀W₀, which are on the r²SCAN+rVV10 structures. Of the checks against measurements that bear on such cells, HSE06 passed 1 and missed none, as the members' records say. A doped cell is one arrangement in one shape of cell, either of which can decide the sign of a change."], "agreement": {"margin": 0.02, "all methods": {"on_each_pair's_order": {"agree": 1, "disagree": 0}}}}]}